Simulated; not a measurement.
{"formula": "MnWO4", "space_group": "P2/c", "property": "relaxed structure and ground state", "method": {"name": "rVV10", "program": "VASP 6.6.1", "in_general": "The crystal is relaxed with density functional theory in VASP, a plane-wave PAW code, using rVV10, a nonlocal van der Waals functional, with spin. DFT starts from a learned potential's guess (PET-MAD or PET-OMat) where that lies near the starting structure, and from the starting structure too where the guess goes far. A few collinear magnetic orders are tried wherever a moment survives, and the relaxation keeps the starting symmetry unless such an order lowers it. All this is at 0 K, for perfectly ordered crystals, without zero-point energy, spin–orbit coupling or a Hubbard U. VASP gives the energies, forces and stresses, and our own optimiser moves the atoms and the cell, with the stress corrected for the finite cutoff.", "caveats": ["This functional's exchange is a GGA's, which makes a magnetic insulator's gap far too narrow, or closes it. In our test rev-vdW-DF2 gave NiCl₂ 1.0 eV, where HSE06 gave 4.2."]}, "notes": ["This functional's exchange is a GGA's, which makes a magnetic insulator's gap far too narrow, or closes it. In our test rev-vdW-DF2 gave NiCl₂ 1.0 eV, where HSE06 gave 4.2."], "values": {"volume_Å3_per_atom": 11.61, "density_g_per_cm3": 7.21, "formation_energy_eV_per_atom": -2.15, "band_gap_eV": 1.16, "least_direct_gap_eV": 1.26, "magnetic_order": "antiferromagnetic", "net_spin_moment_μB_per_formula_unit": 0.0, "largest_atomic_spin_moment_μB": 3.89}, "structure": {"cell": {"a": 4.771, "b": 5.792, "c": 5.044, "beta": 90.97}, "sites": [["Mn", "2e", 0, 0.177, 0.25], ["W", "2f", 0.5, 0.6794, 0.25], ["O", "4g", 0.2428, 0.1235, 0.5992], ["O", "4g", 0.2829, 0.3935, 0.0616]], "relaxed_in": "rVV10", "starting_structure": "a measured one from the Crystallography Open Database", "before_relaxation": {"space_group": "P2/c", "cell": {"a": 4.828, "b": 5.761, "c": 4.997, "beta": 91.14}, "sites": [["Mn", "2e", 0, 0.1849, 0.25], ["W", "2f", 0.5, 0.68, 0.25], ["O", "4g", 0.25, 0.125, 0.608], ["O", "4g", 0.289, 0.398, 0.059]]}}, "measured": ["Measured at an unlisted temperature: a = 4.828 Å, b = 5.761 Å, c = 4.997 Å and β = 91.14° (Zeitschrift für Kristallographie 207, 193, 1993; COD 9013908). The relaxed volume is 0.3% larger. In the measured cell, the relaxed fractional coordinates put every atom within 0.06 Å of its measured place."], "notes_on_the_results": {"notes": ["Relaxed MnWO₄: space group P2/c, 12 atoms in the primitive cell, 11.61 Å³ per atom, 7.21 g/cm³", "Neighbours: Mn has 6 O (2 at 2.08, 2 at 2.11 and 2 at 2.23 Å) [MnO₆ octahedron, angles 77 to 106°]. W has 6 O (2 at 1.83, 2 at 1.94 and 2 at 2.16 Å) [WO₆ octahedron, uneven bonds, angles 75 to 103°]. O1 has 1 W at 1.83 Å and 2 Mn at 2.11 and 2.23 Å. O2 has 2 W at 1.94 and 2.16 Å and 1 Mn at 2.08 Å. The shortest Mn–Mn distance is 3.25 Å, W–W 3.27 Å and Mn–W 3.54 Å.", "Formation energy: −2.150 eV per atom, from antiferromagnetic γ-Mn (space group I4/mmm, not its usual form), bcc W (space group Im-3m) and O₂ molecules.", "Magnetism: antiferromagnetic, with no net moment. Spins are parallel out to 4.51 Å, and opposed in all of the Mn–Mn pairs at 4.77 Å and in none at 5.04 Å. The spins form alternating (100) layers, 4.8 Å apart. The moments within atomic spheres, whose radii are about 0.4 of each atom's shortest bond and so grow with it, are Mn ±3.89 μB.", "This is the lowest state found from 14 collinear starts. On the structure relaxed from parallel spins, rougher runs with fewer k-points give the states these energies in meV per Mn, by the share of Mn–Mn pairs that are opposed: this order (none at 3.27 Å and all at 4.79 Å), −48; all at 3.27 Å and all at 4.79 Å, −43; half at 3.27 Å and none at 4.79 Å, −43; all at 3.27 Å and none at 4.79 Å, −42; parallel, 0. With each relaxed and with the full k-points, this state lies 50 meV per Mn below parallel spins. The list leaves out further states, from −42 up.", "Band gap (rVV10): 1.16 eV, indirect. The least direct gap is 1.26 eV. That is in the zone of the magnetic cell, which is twice as large as the crystal's primitive cell and folds its bands."]}, "run_times": {"this_calculation": ["VASP, rVV10 single point, 10 runs (12 atoms, spin-polarised): from 61 s (72 k-points, light settings) to 4.2 min (64 k-points, light settings) on 16 vCPUs (AMD EPYC), summing to 24 min.", "VASP, rVV10 single point, 13 runs (spin-polarised): from 2.5 min (24 atoms, 36 k-points, light settings) to 9.2 min (48 atoms, 16 k-points, light settings) on 32 vCPUs, summing to 69 min.", "The learned potential PET-OMat, finite-difference Hessian to precondition DFT's relaxation, 3 runs: from 8 s (12 atoms) to 10 s (24 atoms) on 4 vCPUs (AMD EPYC), summing to 27 s.", "VASP, rVV10 relaxation, 2 runs (12 atoms, spin-polarised): 4.6 min (72 k-points, 3 steps) and 5.8 min (36 k-points, 5 steps) on 16 vCPUs (AMD EPYC).", "VASP, rVV10 relaxation (24 atoms, 18 k-points, spin-polarised, 4 steps): 8.2 min on 32 vCPUs (AMD EPYC).", "VASP, rVV10 single point with band energies (24 atoms, 72 k-points, bands at 199 k-points, spin-polarised): 27 min on 32 vCPUs (AMD EPYC).", "Together these used 65 vCPU-hours."]}}